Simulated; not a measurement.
{"formula": "SrGa2O4", "space_group": "P2_1/c", "property": "point defect", "of": {"defect": "F on O's site", "site": ["O", "4e", 0.1852, 0.7164, 0.4163]}, "method": {"name": "r²SCAN supercell at one k-point, searched from several starting structures in PBEsol, corrected for its size, and set against HSE06's band edges, with the energies of the states that are stable or nearly so from a larger supercell of 224 atoms", "program": "VASP 6.6.1, with our DFT code for the band edges and the permittivity, and pydefect 0.10.1 for the correction", "known_error": "Twenty donors' levels were 0.15 eV from measured ones on average, but the seven deeper than 0.1 eV were 0.4 off and the worst 1.4; formation energies were 0.5 eV off for Schottky and Frenkel pairs, nearly all in halides, and a like calculation of neutral oxygen vacancies was 0.8 eV off; those tests had no larger supercell."}, "notes": ["The remaining notes are on the crystal's structure and ground state.", "The gap in r²SCAN is typically 20 to 30% too narrow, by our tests."], "caution": "Some of these results are doubtful; see the notes after them.", "values": {"host_band_gap_eV": 4.53, "stable_charges": [1, 0, -1], "transition_levels": [{"charges": "+1/0", "above_valence_band_eV": 3.75, "below_conduction_band_eV": 0.78, "kind": "electron localised at the defect"}, {"charges": "0/-1", "above_valence_band_eV": null, "below_conduction_band_eV": null}], "formation_energy_with_fermi_level_at_valence_band_top_eV": {"+1": -2.18, "0": 1.56, "-1": 5.89}, "formation_energy_with_fermi_level_in_mid_gap_eV": 0.08, "growth_for_these_energies": {"favours_the_defect": "most", "chemical_potentials_from_elements_at_0_K_eV": {"F": -4.67, "O": -3.38}, "in_equilibrium_with": ["solid SrF₂ from the Materials Project", "solid GaO from our own calculations"]}, "unpaired_electrons": {"+1": 0, "0": 1, "-1": 0}, "capture_of_a_carrier": {"charge_before": 0, "captures": "hole", "zero_phonon_line_eV": 3.75, "relaxation_energy_eV": 2.08, "mean_phonon_energy_meV": 39, "huang_rhys_factor": 53.6, "classical_barrier_to_nonradiative_capture_eV": 0.34, "emission_peak_if_radiative_eV": 1.67, "emission_width_at_300_K_eV": 0.84}}, "structure": {"cell": {"a": 8.119, "b": 10.752, "c": 12.002, "beta": 131.05}, "sites": [["Sr", "4e", 0.2035, 0.1532, 0.1994], ["Sr", "4e", 0.2208, 0.6089, 0.2256], ["Ga", "4e", 0.1683, 0.1144, 0.905], ["Ga", "4e", 0.2585, 0.6142, 0.9296], ["Ga", "4e", 0.3486, 0.1371, 0.5677], ["Ga", "4e", 0.4025, 0.6348, 0.593], ["O", "4e", 0.0829, 0.5353, 0.7498], ["O", "4e", 0.1056, 0.2413, 0.4542], ["O", "4e", 0.1852, 0.7164, 0.4163], ["O", "4e", 0.2449, 0.5197, 0.0524], ["O", "4e", 0.3165, 0.0266, 0.0794], ["O", "4e", 0.3144, 0.1165, 0.8355], ["O", "4e", 0.4524, 0.135, 0.472], ["O", "4e", 0.4637, 0.7176, 0.7516]], "relaxed_in": "r²SCAN", "starting_structure": "a calculated one from the Materials Project"}, "ground_state": {"method": "r²SCAN", "program": "our DFT code", "energy_above_hull_meV_per_atom": 0, "magnetic_order": "none"}, "notes_on_the_results": {"notes": ["Charges from +1 to −1 were calculated, in a supercell of 112 atoms whose images lie 12.0 Å apart. There, at one mean-value k-point, away from Γ, VASP relaxed 36 defect structures with PBEsol, and then, with r²SCAN, the best at each charge that the defect held. A relaxation stops, often at its first step in the second functional, once it is predicted to gain under 4 meV more in the first or 8 meV in the second, and that gain is counted. One that runs out of steps may have up to 50 meV left. The size correction (after Kumagai and Oba) uses a static permittivity of 8.9 to 13.2 by axis. Each of three sites of O had its own search through the charges. The numbers here are for the site O3, on which the defect costs least in r²SCAN, to within 0.05 eV, at a charge of 0. Of the eight sites that O has, only three were calculated.", "Aligned by the mean electrostatic potential, HSE06's valence-band top lies 0.80 eV below r²SCAN's, and its conduction-band bottom 0.33 eV above r²SCAN's, whose gap is 3.39 eV with the supercell's settings. Unless it is said below, a deep level stays put while those edges move, so its depth changes by that edge's shift.", "With r²SCAN, VASP also relaxed the states that are stable or nearly so in a larger supercell, of 224 atoms whose images lie 16.1 Å apart, and corrected them likewise. That changed their energies by +0.02 eV at +1, +0.01 eV at 0 with the electron trapped and −0.02 eV at −1. The results include those changes, while the structures, the relaxation that follows a capture and any other state's energy are the first cell's. Counting from the valence-band top, the first cell alone gave (+1/0) at 3.76 eV; (0/−1) unsettled at 4.35 eV.", "At the level (+1/0) the electron is localised on a single Ga (one with 1 F and 3 O neighbours). Its energy is taken from the orbital that it fills, in the distorted cell with that orbital empty, since r²SCAN would spread it out, and moves with the conduction-band bottom from r²SCAN to HSE06. The level (0/−1) isn't settled, since if the localised electron comes out too deep, it comes out too near the conduction band. The crossing (+1/−1) doesn't depend on that, and lies 4.04 eV above the valence-band top.", "At a charge of +1, it has 2 Ga at 1.90 to 2.73 Å and 2 Sr at 2.55 to 2.73 Å, where O had 2 Ga at 1.86 to 1.89 Å and 2 Sr at 2.57 to 2.74 Å. At a charge of −1, it has 2 Ga at 2.19 to 2.26 Å, 2 Sr at 2.36 to 2.53 Å and 2 O at 2.55 to 2.61 Å, where O had 2 Ga at 1.86 to 1.89 Å and 2 Sr at 2.57 to 2.74 Å (of which 1 Ga is now 3.03 Å away), and lies 1.3 Å off the site. At a charge of 0 the defect has the localised electron. 45% of its orbital is on one Ga, with 32% in all on three O and 6% on one F nearby. The Ga's 3 bonds to O, of 1.83 Å, lengthen by 0.07 Å, and its bond to F, of 1.90 Å, lengthens by 0.84 Å. The Ga moves 0.21 Å relative to those neighbours.", "At a charge of 0 the defect can capture a hole from the valence-band top, which frees 3.75 eV. The atoms then move, by 5.9 amu^½ Å in mass-weighted distance, and give 2.08 eV to phonons, so the emission peaks at 1.67 eV. Of that relaxation, 0.36 eV is the correction for the cell's size, mostly for the ions' polarisation beyond it. The motion and its forces are only those within the cell. By the forces that set off that motion, the phonons' mean energy is 39 meV, and so the Huang–Rhys factor is 54. That makes the band 0.67 eV wide at half its height in the cold, and 0.84 eV at 300 K. The two states' parabolas cross 0.34 eV up, which is the classical barrier to capture without light. Any error in HSE06's gap passes into these energies. Stiff modes rule the phonons' mean energy, so the Huang–Rhys factor is a lower bound. The hole is taken from its band's edge, though by this method it first traps itself in this crystal, by 1.16 eV, which would lower the zero-phonon line by as much. In our tests in GaN, this method's emission peaks were 0.15 to 0.9 eV too low.", "The levels on the other sites are only for information, and are from r²SCAN's energies in the first supercell, counted from HSE06's valence-band top. On O7 it costs 0.10 eV less in mid-gap, and has (+1/−1) at 3.93 eV. On O8 it costs 0.32 eV more in mid-gap, and has (+1/−1) at 3.73 eV.", "These numbers aren't settled, and are only for information. Counted from the valence-band top, the runs put the level (0/−1) at 4.33 eV.", "F₂ and O₂ are taken as no richer than at 1000 K and 1 bar, and all else is at 0 K. With the Fermi level less than 2.18 eV above the valence-band top its energy is below zero, so it would form until it had pushed the Fermi level back.", "The charge 0 is stable by only 0.29 eV, which is within this method's error, so it may not be stable at all. Only the nearest neighbours are listed, so longer bonds may be left out. An element's sites are numbered in the order in which the structure lists them. HSE06 often makes so wide a gap too narrow, by a few tenths of an eV or, in the widest, by over 2 eV, so levels may lie further from one edge or both than is given, and one just inside the true gap may be missed. The edges' error also passes into the formation energies of charged states, and of those with a shallow or localised carrier."]}, "run_times": {"this_property": ["Our DFT code, r²SCAN single point (56 atoms, 16 k-points): 11 s on 16 vCPUs (AMD EPYC).", "Our DFT code, HSE06 single point with band energies (56 atoms, 8 k-points, bands at 5 k-points): 5.8 min on 32 vCPUs (AMD EPYC).", "Our DFT code, r²SCAN single point with band energies (56 atoms, 36 k-points, bands at 4 k-points): 20 s on 16 vCPUs (AMD EPYC).", "Our DFT code, r²SCAN DFPT Γ-point phonons, permittivity and Born charges with their ground state (56 atoms, 16 k-points, further k-points of its own for the field's response): 9.4 min on 16 vCPUs (AMD EPYC).", "pydefect, finite-size charge corrections, 48 runs: 2 to 4 s each on 4 vCPUs, summing to 2.2 min.", "Its runs, timed or not, include those on the perfect crystal, and any on an element, but not those behind its hull of competing phases."]}}